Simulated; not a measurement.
{"formula": "TiNi", "space_group": "Pm-3m", "property": "the elastic constants, and the bulk, shear and Young's moduli", "method": {"name": "small strains, starting from the crystal as relaxed in revPBE+D3", "program": "our DFT code", "run_in": "revPBE+D3", "as_run": ["Our DFT code strained the relaxed crystal, in revPBE+D3."], "in_general": "The cell is strained slightly along each independent direction, its atoms are relaxed, and the elastic constants are read from the stresses, in the ground state's own method and magnetic order. The moduli are Hill's means for a dense polycrystal at 0 K. They say how a perfect crystal gives at first, and nothing of when it yields or breaks. Our DFT code, VASP or ABINIT gives the forces and stresses, and our own scripts fit the constants to them. Outside our DFT code they also relax the atoms, and they correct VASP's stress for its cutoff."}, "notes": ["Our DFT code strained the relaxed crystal, in revPBE+D3."], "caution": "Some of these results are doubtful; see the notes after them.", "values": {"bulk_modulus_in_GPa": 179, "shear_modulus_in_GPa": 32, "Young's_modulus_in_GPa": 91}, "structure": {"cell": {"a": 2.95}, "sites": [["Ti", "1a", 0, 0, 0], ["Ni", "1b", 0.5, 0.5, 0.5]], "relaxed_in": "revPBE+D3", "starting_structure": "a calculated one from the Materials Project"}, "notes_on_the_results": {"notes": ["Elastic constants in GPa (atoms relaxed under strains of about 2%): C₁₁ = 195, C₁₂ = 172, C₄₄ = 61.7.", "A polycrystal, by Hill's mean: bulk modulus 179 GPa, shear modulus 32.1 GPa, Young's modulus 90.9 GPa, Poisson's ratio 0.42. The crystal is so anisotropic that the mean is only a rough guide, since Reuss's and Voigt's bounds put the shear modulus between 22.6 and 41.6 GPa."]}, "run_times": {"this_calculation": ["Our DFT code, revPBE+D3 relaxation in a fixed cell for the elastic constants, 2 runs (2 atoms, 28×28×28 k-mesh, 1 step): 8 s each on 16 vCPUs."]}}